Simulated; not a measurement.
{"formula": "SrCaMgAs2", "space_group": "Cmc2_1", "property": "Seebeck coefficient against doping and temperature", "of": {"carriers": "electrons"}, "method": {"name": "Boltzmann equation at a constant relaxation time, on r²SCAN's bands with spin–orbit coupling and without rVV10", "program": "The DFT code and BoltzTraP2 26.3.1", "known_error": "In our only tests with gaps over 1 eV in r²SCAN, on three oxides and TiCoSb, whose gaps reach 2.2 eV, it fell short of all 14 measured coefficients, typically by a third. Our checks add no k-points between the lines that a note describes, so a value can occasionally be off by several times what they show, above all where many bands cross near an edge, as in a supercell."}, "notes": ["Each mass is that of one parabolic band with as many electrons and the same conductivity or Seebeck coefficient.", "The values without an axis are for grains of all orientations side by side.", "While one sign of carrier conducts, the coefficient depends on how the relaxation time changes with energy, and not on its length. The second set of values has scattering in proportion to the density of states, which in doped crystals missed measurements by more, nearly always falling short, and sometimes had the wrong sign.", "Doping only moves the Fermi level in the static crystal's bands, which is crude at 10²¹ per cm³. Phonon drag and polarons are left out, and whether the crystal can be so doped or so heated isn't calculated.", "The remaining notes are on the crystal's structure and ground state.", "The gap in r²SCAN+rVV10 is typically 20 to 30% too narrow, by our tests."], "caution": "Some of these results are doubtful; see the notes after them.", "structure": {"cell": {"a": 4.376, "b": 16.999, "c": 7.066}, "sites": [["Sr", "4a", 0, 0.1994, 0], ["Ca", "4a", 0, 0.0282, 0.309], ["Mg", "4a", 0, 0.404, 0.1455], ["As", "4a", 0, 0.1695, 0.5476], ["As", "4a", 0, 0.4419, 0.519]], "relaxed_in": "r²SCAN+rVV10", "starting_structure": "a calculated one, made by putting other elements into a structure from the Materials Project or the Crystallography Open Database and relaxing it with the learned potential PET-OMat"}, "values": {"net_doping_per_cm3": [1e+18, 1e+19, 1e+20, 1e+21], "seebeck_coefficient_microvolt_per_K": {"300 K": [-396, -206, -65, null], "600 K": [-488, -293, -122, -53], "900 K": [-548, -352, -173, -77]}, "seebeck_coefficient_with_scattering_by_density_of_states_microvolt_per_K": {"300 K": [-349, -163, -38, null], "600 K": [-435, -241, -75, 17], "900 K": [-484, -288, -106, 16]}, "seebeck_coefficient_by_axis_microvolt_per_K": {"a": {"300 K": [-396, -206, -65, null], "600 K": [-487, -292, -121, -49], "900 K": [-546, -349, -169, -69]}, "b": {"300 K": [-397, -207, -67, null], "600 K": [-490, -294, -124, -23], "900 K": [-547, -351, -170, -57]}, "c": {"300 K": [-396, -206, -66, null], "600 K": [-490, -295, -127, -81], "900 K": [-558, -364, -191, -108]}}, "conductivity_over_relaxation_time_1e18_per_ohm_m_s": {"300 K": [0.079, 0.78, 7.1, null], "600 K": [0.074, 0.73, 6.8, 42], "900 K": [0.068, 0.67, 6.3, 39]}, "conductivity_over_relaxation_time_by_axis_1e18_per_ohm_m_s": {"a": {"300 K": [0.17, 1.7, 15, null], "600 K": [0.16, 1.6, 14, 81], "900 K": [0.14, 1.4, 13, 76]}, "b": {"300 K": [0.031, 0.31, 2.9, null], "600 K": [0.03, 0.29, 2.8, 15], "900 K": [0.027, 0.27, 2.5, 14]}, "c": {"300 K": [0.037, 0.37, 3.4, null], "600 K": [0.035, 0.35, 3.3, 29], "900 K": [0.033, 0.33, 3.2, 28]}}, "undoped_seebeck_coefficient_microvolt_per_K": {"600 K": -230, "900 K": -219}, "undoped_seebeck_coefficient_with_scattering_by_density_of_states_microvolt_per_K": {"600 K": -400, "900 K": -361}, "undoped_seebeck_coefficient_by_axis_microvolt_per_K": {"a": {"600 K": -886, "900 K": -622}, "b": {"600 K": -117, "900 K": -145}, "c": {"600 K": 612, "900 K": 367}}, "undoped_conductivity_over_relaxation_time_1e18_per_ohm_m_s": {"600 K": 1.8e-05, "900 K": 0.0019}, "undoped_conductivity_over_relaxation_time_by_axis_1e18_per_ohm_m_s": {"a": {"600 K": 2.6e-05, "900 K": 0.0029}, "b": {"600 K": 7.6e-06, "900 K": 0.00081}, "c": {"600 K": 1.9e-05, "900 K": 0.0019}}, "undoped_carriers_of_each_sign_per_cm3": {"600 K": 140000000000000.0, "900 K": 1.8e+16}, "fermi_level_above_the_conduction_band_bottom_eV": {"300 K": [-0.05, 0.02, 0.15, null], "600 K": [-0.16, -0.04, 0.14, 0.49], "900 K": [-0.3, -0.12, 0.1, 0.46]}, "conductivity_mass_in_electron_masses": {"300 K": [0.36, 0.36, 0.4, null], "600 K": [0.38, 0.38, 0.41, 0.68], "900 K": [0.41, 0.42, 0.45, 0.71]}, "seebeck_mass_in_electron_masses": {"300 K": [0.47, 0.47, 0.48, null], "600 K": [0.48, 0.48, 0.5, 0.9], "900 K": [0.51, 0.51, 0.54, 0.89]}, "highest_power_factor_over_relaxation_time_1e10_W_per_m_K2_s": {"300 K": 3.7, "600 K": 12, "900 K": 23}, "doping_at_that_power_factor_per_cm3": {"300 K": 3e+19, "600 K": 9e+20, "900 K": 9e+20}, "seebeck_coefficient_at_that_power_factor_microvolt_per_K": {"300 K": -132, "600 K": -56, "900 K": -81}, "with_a_coefficient_of_at_least_100_microvolt_per_K": {"highest_power_factor_over_relaxation_time_1e10_W_per_m_K2_s": {"600 K": 10, "900 K": 22}, "doping_at_that_power_factor_per_cm3": {"600 K": 9e+19, "900 K": 4e+20}, "seebeck_coefficient_at_that_power_factor_microvolt_per_K": {"600 K": -132, "900 K": -101}}, "gap_of_these_bands_eV": 1.26}, "ground_state": {"method": "r²SCAN+rVV10", "program": "dft", "energy_above_hull_meV_per_atom": 0, "magnetic_order": "none"}, "notes_on_the_results": {"notes": ["The bands have a gap of 1.26 eV, against a gap of 1.30 eV without spin–orbit coupling.", "Within 0.3 eV of their bottom, the conduction bands have minima at the zone-boundary point k = (0, 1, 0) (one valley). Here k is in the reciprocal axes of the conventional cell. Valleys with a barrier of under 15 meV between them count as one. Where two bands cross, the interpolation can make the crossing look like a valley.", "The sums count the calculated bands' states within 1.2 eV of the band edges, with BoltzTraP2's limit on the Fermi function's argument (fd._FD_XMAX) set to 60. For the second set, our script finds the mean squared velocity at each energy in bins of 0.005 meV, on up to eight randomly shifted k-meshes.", "BoltzTraP2 interpolated the bands from 342 k-points that symmetry leaves distinct, and misses further points near the edges by about 1 meV. The crystal's lattice planes lie up to 8.5 Å apart, so each k-point near a band edge was put on a line of 12 across the zone, at right angles to those planes. As a check, the sums were repeated with lines of half as many, and with a Fourier series that is smoother from one line to the next, each time with other random shifts. That changes the given tables of Seebeck coefficients and conductivities by 5% or less, with a coefficient's size taken as at least 86 μV/K and at most 500.", "The undoped values hang on the gap, and the coefficient above all on the assumption that electrons and holes have the same relaxation time. At 600 and 900 K they hold only for a perfect crystal, since a real one's defects can outnumber so few carriers. At 300 K so few carriers cross the gap that they aren't given.", "A null Seebeck coefficient at one doping is where the Fermi level would lie over 0.5 eV beyond the gap, which wasn't calculated.", "The highest power factor is sought among the dopings of 10¹⁷ to 10²¹ per cm³ that give the coefficient the carriers' own sign, and leave the Fermi level within 0.5 eV of the gap. At 600 and 900 K its coefficient is under 100 μV/K in size, so the carriers' own conduction of heat would leave a poor thermoelectric."]}, "run_times": {"this_property": ["r²SCAN single point, 2 runs (10 atoms): 12 s (40 k-points) and 20 s (162 k-points) on 4 vCPUs (AMD EPYC).", "r²SCAN single point with band energies, 3 runs (10 atoms, 40 k-points): from 12 s (bands at 8 k-points) to 24 s (bands at 63 k-points) on 4 vCPUs (AMD EPYC), summing to 53 s.", "r²SCAN+SOC single point with band energies, 3 runs (10 atoms, 40 k-points): from 32 s (bands at 40 k-points) to 65 s (bands at 79 k-points) on 16 vCPUs (Intel Xeon), summing to 2.6 min.", "r²SCAN+SOC single point with band energies (10 atoms, 40 k-points, bands at 183 k-points): 2.0 min on 16 vCPUs (Intel Xeon).", "BoltzTraP2, band interpolation and Boltzmann transport, 3 runs (10 atoms, 16 bands): from 10 s to 26 s (both of those: 342 irreducible k-points) on 4 vCPUs (AMD EPYC), summing to 55 s.", "BoltzTraP2, band interpolation and search for valleys (10 atoms, 16 bands, 165 irreducible k-points): 2 s on 4 vCPUs (AMD EPYC).", "Together these used 84 vCPU-minutes."]}}